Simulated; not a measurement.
{"film": "amorphous InGaZnO₄", "defect": "one H in an oxygen vacancy", "series": "Single H atoms in oxygen vacancies in amorphous InGaZnO₄, from site to site", "method": "Plane-wave PAW DFT in our DFT code, at the one k-point (¼, ¼, ¼) and at the film's own fixed lattice. r²SCAN found the structures, with the middle of a smooth cutoff at 330 eV in the searches and then at 540 eV. HSE06, DD-PBE0 and HISS are single points at those structures, at 510 eV. DD-PBE0 has 1/ε∞ = 0.276 of exact exchange, by the film's calculated ε∞, and HISS is a double range-separated hybrid. An even number of electrons was relaxed without spin, and then tested for a lower magnetic state in r²SCAN, but in the hybrids only at saddles with a narrow gap. \"HSE06, relaxed\" is no single point, but has each structure converged again in HSE06. At each charge DFT relaxed starting structures about the site, and for a full shell that stayed there a learned potential proposed more. The lowest form at the site was taken, which needn't be the lowest in the cell. Where hops were searched, it then settled, step by step, into any lower minimum that it reaches with its electrons kept, either over less than 0.2 eV or, if that minimum is no hop away, by a way no higher than its lowest hop. Values are for the settled form unless they say otherwise. Only forms with the H on metal were searched, and a hydroxyl beside trapped electrons may lie lower. Further electrons count as the defect's if a metal within 4.2 Å of the H has a good share of them, so their trap may be a new bond beside it. Some starts at −1 moved metals or an O by 1 to 3 Å to make room for one, and how fast such a form arises is unknown. The learned potential followed up only the first round of those starts, and only where that gave a new or lower form. A formation energy has the Fermi level at the conduction edge, counts O from ½O₂ and H from ½H₂ at rest, and has Kumagai and Oba's correction for a charge's images. A level (q/q′) is the Fermi level at which those charges tie. Levels are counted from the same method's conduction edge in the perfect cell, with its atoms at rest, so a negative one is in the gap and a positive one in the band. That edge is at Γ, from a 2×2×2 mesh. Electrons that spread over more than a quarter of the atoms are the band's, and give no value. Atoms' shares and charges, lengths and harmonic wavenumbers are r²SCAN's. A free energy adds the ideal gas and three modes for each atom that comes or goes, and no other change in the film's vibrations or edges. To see whether the glass itself had relaxed, each full shell's form was undone, with any missing O put back in the best of up to 25 holes. A form one hop away wasn't, and may include such a gain. It's the end of one of the lowest few hops, and others may end lower. In, Ga and Zn count as bonded to O within 2.65, 2.35 and 2.5 Å, and to H within 2.45, 2.2 and 2.25. A bond to O is broken or made if it passes that by 0.15 Å on both sides. Coordinates are in Å from the O, the vacant site, the H or the middle of two H.", "film's_making": "The film is modelled by 8 cubic, periodic and stoichiometric cells of 168 atoms, with no surface and no hydrogen of their own. A learned potential cooled each from a melt, at 10 K/ps from 1,900 to 700 K, at no pressure. r²SCAN relaxed the cells to zero pressure, though a cube keeps a shear stress of about 1 GPa, and aged them: it put a vacancy (neutral, and +2) or a proton at each O, or a hydride beside each metal atom, relaxed, undid that and relaxed again, and kept any form that was over 0.04 eV lower with no O–O or metal–metal bond. A wider search can still find lower ones. A sputtered or ALD film isn't made so, and its structure may differ.", "known_errors": "At 34 sites r²SCAN's search was repeated with twice the effort and another seed. Of their 60 forms, 49 kept their energy within 0.05 eV. Seven came out lower, by up to 0.4 eV (about 30% of r²SCAN's gap), and four higher, by up to 0.75. Forms in five compositions were relaxed again in cells eight times as large, in r²SCAN at the lower cutoff and with no new search. Some bare vacancies then gave their electrons to the band, and fell by 0.4 to 1.5 eV (30% of r²SCAN's gap or more), so the small cell can hold forms that a film wouldn't. They were all three neutral ones whose filled level lay within 0.3 eV of the conduction edge, three of 13 from there to 0.7, and seven of nine at +1 within 0.6, but none of 13 deeper forms. With electrons kept at the defect, 39 levels moved by 0.05 eV (root mean square; 4% of that gap), and 81 formation energies by 0.06, but 20 others, in which more than five atoms move over 0.5 Å, by 0.18 (15%). At the same structures, 16 r²SCAN levels differed in VASP by 0.04 eV, and 40 formation energies by 0.07 (root mean squares; 3 and 5% of the gap). From each method's conduction edge, 29 levels lay on average 0.57 eV higher in r²SCAN than in the RPA with G₀W₀'s edge, and 0.40 higher in HSE06 (19 and 14% of G₀W₀'s gap). DD-PBE0's and HISS's differed from the RPA's by 2 and 5% of it (root mean squares), though their gaps are 17% wider. Those tests were made before starts that rearrange the film were added at −1. With about twice the starts, that form's energy then stayed within 0.05 eV at 11 of 16 sites, fell at two, by up to 0.7 eV (about half of r²SCAN's gap), and rose at three, by up to 0.5. In cells eight times as large, 20 forms with two electrons trapped beside one H were relaxed again too. Five of the nine whose filled level lay over r²SCAN's conduction edge or within 0.3 eV of it gave them to the band, but none of 11 deeper ones. With their electrons kept, their levels moved by 0.05 eV (root mean square; 3% of r²SCAN's gap). ", "lab_check": "We found no measured thermodynamic level or formation energy of this defect in an amorphous film, so those and their trends with composition are unchecked. In crystalline ZnO, r²SCAN makes H on an O site a shallow donor, as is observed. Five of hydrogen's harmonic wavenumbers in crystalline ZnO and In₂O₃ were 5.3% from measured ones in r²SCAN (root mean square, with the stretches' anharmonicity taken out), which just misses our bar of 5%. This defect's two were 8% low and 5% high. HSE06's gap of amorphous InGaZnO₄ is 21% under measured ones, and DD-PBE0's and HISS's are 8 to 9% over.", "cell": {"atoms": "In24 Ga24 Zn24 O96", "side_Å": 12.93, "film's_density_g/cm³": 5.84}, "site": "cell 2, site 164 (InGaZn), an O that was chosen at random, apart from its cell's others", "that_O_in_the_perfect_film": {"its_metals_(and_how_many_O_each_has)": "Ga at 1.84 Å (4 O), Zn at 1.96 Å (4 O), In at 2.19 Å (6 O)", "Bader_charge_e": -1.29, "electron's_potential_energy_over_the_mean_at_O_eV": 0.51, "atoms_within_3.5_Å_xyz": "O 0.00 0.00 0.00; Ga -0.61 0.68 -1.59; Zn 1.70 -0.80 -0.55; In -1.15 -1.28 1.36; O -0.24 -0.65 -2.81; O -1.96 -2.09 -0.52; O -0.72 0.22 2.88; O 0.21 2.27 -2.01; Zn 1.75 2.46 -0.80; O 2.68 0.87 -1.39; O -2.94 0.19 1.17; O 3.02 -0.60 0.99; O -2.42 0.92 -1.94; O 0.25 -2.87 1.67; In -1.93 1.77 2.14; O 1.73 -2.57 -1.44"}, "cell's_gap_eV": {"r²SCAN": 1.43, "HSE06": 2.58, "DD-PBE0": 3.53, "HISS": 3.49, "HSE06, relaxed": 2.64}, "calculated_static_permittivity_in_the_correction": 13.1, "charges": [{"charge": "+1", "starting_structures": "28", "hydrogen_is": "H on metal", "hydrogen": [{"nearest_O_Å": 2.738, "its_metals": "Ga at 1.66 Å (3 O), Zn at 1.86 Å (3 O)", "Bader_charge_e": -0.46}], "from_the_chosen_site_Å": 0.39, "film's_change": {"furthest_move": "O by 1.11 Å", "move_over_0.5_Å": "3 O, 2 Zn and 1 In", "bonds_broken": "1 In–O, 1 Ga–O and 1 Zn–O", "bonds_made": "1 In–O, 2 Ga–O and 2 Zn–O"}, "atoms_within_3.5_Å_xyz": "H 0.00 0.00 0.00; Ga -0.72 0.55 -1.39; Zn 1.66 -0.76 -0.36; O 0.09 2.17 -1.66; O -0.39 -0.69 -2.66; O -2.06 -1.99 -0.09; In -1.51 -1.56 1.91; Zn 1.66 2.37 -0.52; O 2.64 0.82 -1.08; O -2.54 0.75 -1.60; O -0.80 0.10 2.99; O 1.69 -2.40 -1.25; O 2.83 -0.71 1.28", "H's_wavenumbers_cm⁻¹": [1489, 881, 708], "formation_energy_eV": {"r²SCAN": 2.95, "HSE06": 3.04, "DD-PBE0": 3.46, "HISS": 3.63, "HSE06, relaxed": 3.07}, "of_which_the_images'_correction_in_r²SCAN_eV": 0.11, "to_add_for_a_free_energy_eV": {"note": "Those two gases can't be in equilibrium together. In H₂, water sets a far lower potential for O, which wasn't calculated."}}, {"charge": "0", "starting_structures": "10, of which 6 gave electrons to the conduction band and 2 trapped their charge elsewhere in the film", "hydrogen_is": "H on metal", "hydrogen": [{"nearest_O_Å": 2.522, "its_metals": "Ga at 1.67 Å (4 O), In at 2.25 Å (4 O)", "Bader_charge_e": -0.47}], "trapped_electrons": {"of_the_highest_filled_level": "In with 4 O has 24% (and gains 0.43 e), In with 5 O has 5% (and gains 0.09 e), In with 4 O has 5% (and gains 0.20 e)", "closest_of_those_metals": "In–In at 3.39 Å, against 3.24 in the perfect film"}, "from_the_chosen_site_Å": 0.21, "film's_change": {"furthest_move": "O by 3.29 Å", "move_over_0.5_Å": "4 O and 2 Zn", "bonds_broken": "2 In–O", "bonds_made": "1 In–O, 1 Ga–O and 4 Zn–O"}, "trapped_electrons'_Kohn–Sham_level_eV": {"r²SCAN": -0.18, "HSE06": -0.65, "DD-PBE0": -1.47, "HISS": -1.09, "HSE06, relaxed": -0.71}, "formation_energy_eV": {"r²SCAN": 5.7, "HSE06": 5.73, "DD-PBE0": 5.81, "HISS": 6.38, "HSE06, relaxed": 5.73}}, {"charge": "−1", "starting_structures": "114, of which 68 gave electrons to the conduction band and 5 trapped their charge elsewhere in the film", "hydrogen_is": "H on metal", "hydrogen": [{"nearest_O_Å": 2.67, "its_metals": "Ga at 1.60 Å (3 O)", "Bader_charge_e": -0.46}], "trapped_electrons": {"of_the_highest_filled_level": "In with 4 O has 24% (and gains 0.72 e), In with 5 O has 11% (and gains 0.30 e)", "closest_of_those_metals": "In–In at 3.06 Å, against 3.62 in the perfect film"}, "from_the_chosen_site_Å": 0.26, "film's_change": {"furthest_move": "O by 1.52 Å", "move_over_0.5_Å": "3 O and 2 Zn", "bonds_broken": "1 In–O and 2 Zn–O", "bonds_made": "1 In–O and 4 Zn–O"}, "atoms_within_3.5_Å_xyz": "H 0.00 0.00 0.00; Ga -0.44 0.50 -1.46; Zn 2.06 -1.04 -1.06; In -1.20 -1.80 1.38; O 0.33 -0.83 -2.52; O 0.34 2.07 -2.01; O -2.67 -0.18 1.24; O -2.23 0.61 -1.85; O -1.83 -2.35 -0.59; O -1.81 2.43 0.47; Zn 1.91 2.31 -0.87; In -1.55 1.43 2.36; O 2.99 -0.78 0.93; O 2.87 0.70 -1.43; O 0.43 -3.18 1.35; O 1.24 3.19 0.70", "H's_wavenumbers_cm⁻¹": [1689, 673, 618], "trapped_electrons'_Kohn–Sham_level_eV": {"r²SCAN": -0.04, "HSE06": -0.54, "DD-PBE0": -1.35, "HISS": -0.94, "HSE06, relaxed": -0.79}, "formation_energy_eV": {"r²SCAN": 5.41, "HSE06": 5.12, "DD-PBE0": 4.79, "HISS": 5.32, "HSE06, relaxed": 5.05}, "of_which_the_images'_correction_in_r²SCAN_eV": 0.03, "to_add_for_a_free_energy_eV": {"for its H, against 0.05 bar of H₂": {"100 °C": 0.3}, "note": "Those two gases can't be in equilibrium together. In H₂, water sets a far lower potential for O, which wasn't calculated."}}], "level_(+1/−1)_from_the_conduction_edge_eV": {"r²SCAN": 1.23, "HSE06": 1.04, "DD-PBE0": 0.66, "HISS": 0.85, "HSE06, relaxed": 0.99}, "stable_charge_at_the_conduction_edge,_before_any_hop": {"r²SCAN": "+1", "HSE06": "+1", "DD-PBE0": "+1", "HISS": "+1", "HSE06, relaxed": "+1"}, "those_methods_agree_on_it": true, "formation_energy_of_this_site's_vacancy_with_no_H,_before_any_settling_elsewhere,_by_charge_eV": {"+2": {"r²SCAN": 3.02, "HSE06": 3.23, "DD-PBE0": 4.06, "HISS": 4.16, "HSE06, relaxed": 3.29}, "0": {"r²SCAN": 4.0, "HSE06": 3.88, "DD-PBE0": 3.95, "HISS": 4.38, "HSE06, relaxed": 3.87}}, "energy_of_filling_it_from_H₂,_for_each_H,_with_electrons_at_the_conduction_edge_eV": {"from charge 0 to +1": {"r²SCAN": -1.05, "HSE06": -0.84, "DD-PBE0": -0.49, "HISS": -0.75, "HSE06, relaxed": -0.8}, "from charge +2 to +1": {"r²SCAN": -0.06, "HSE06": -0.19, "DD-PBE0": -0.6, "HISS": -0.53, "HSE06, relaxed": -0.22}}, "notes": ["At charge 0, in r²SCAN, the highest filled level lies over the conduction edge or within 0.6 eV of it, so in a larger cell the band may take its electrons.", "At charge −1, in r²SCAN, the highest filled level lies over the conduction edge or within 0.3 eV of it, so in a larger cell the band may take its electrons.", "At charge −1, a start whose charge was trapped further off, and so doesn't count as this defect's, lay 0.3 eV lower in the search."], "note_on_the_runs": "A run of rough relaxations has up to four, with the time of all and the steps of the longest.", "run_times": ["rough r²SCAN relaxations of a search, in our DFT code, 72 runs (168 atoms): 65 to 2,690 s each on 4 vCPUs (AMD EPYC, AMD EPYC 9755, Intel Xeon).", "relaxations with a learned potential, and not DFT, 2 runs (168 atoms): 6 to 7 s each on one shared H100.", "rough r²SCAN relaxations of a search, in our DFT code, 9 runs (168 atoms): 43 to 648 s each on 8 vCPUs (AMD EPYC, Intel Xeon).", "r²SCAN relaxation and single point, in our DFT code, 7 runs (168 atoms): 148 to 676 s each on 8 vCPUs (AMD EPYC, AMD EPYC 9755).", "single points in HSE06, DD-PBE0, HISS, with the search for lower states, in our DFT code, 4 runs (168 atoms): 45 to 149 s each on one H100.", "HSE06 relaxation and single point, in our DFT code, 3 runs (168 atoms): 25 to 60 s each on one H100.", "single points in HSE06, DD-PBE0, HISS, with the search for lower states, in our DFT code (168 atoms): 38 s on one H200.", "HSE06 relaxation and single point, in our DFT code, 2 runs (168 atoms): 27 to 28 s each on one H200.", "r²SCAN force constants by finite differences, in our DFT code, 3 runs (168 atoms): 210 to 319 s each on 8 vCPUs (AMD EPYC, AMD EPYC 9755, Intel Xeon).", "the molecule O₂ in each method, in our DFT code (2 atoms): 231 s on 8 vCPUs (AMD EPYC).", "the molecule H₂ in each method, in our DFT code (2 atoms): 114 s on 8 vCPUs (AMD EPYC).", "single points in r²SCAN, HSE06, DD-PBE0, HISS, with the search for lower states, in our DFT code (168 atoms): 114 s on one H200.", "single points in HSE06, with the search for lower states, in our DFT code (168 atoms): 34 s on one H200."]}